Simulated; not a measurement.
{"molecule": "TaO2(OH)", "what": "The cross section and rate for the ionisation of hydroxodioxotantalum by electrons, with its polarisability, in the gas", "formula": "HO3Ta", "ligands": {"OH": "hydroxo"}, "about": "Each species is calculated as one molecule in vacuum, in its lowest form found. Molecules are chosen to fill series, and some have never been made.", "series": ["The ions of MO2(OH), in the gas", "The ions of TaO2X, in the gas", "The ions of TaOₙ(OH), in the gas"], "method": {"structure": "The lowest form found of the neutral, a singlet, from starts that the learned potential OrbMol-v2 proposed. It was relaxed in ωB97X-D3(BJ), in PySCF.", "cross_section": "The binary-encounter-Bethe (BEB) model of Kim and Rudd (Phys. Rev. A 50, 3954), a formula with no fitted constant, on the binding and kinetic energies of Hartree–Fock orbitals from PySCF 2.15.1. Those are in def2-TZVP. The level with the largest share (99%) of the orbital that ωB97X-D3(BJ)'s ion lacks is moved to ωB97M-V's vertical ionisation energy, as is any that lies above that, and the others keep Hartree–Fock's energies, which are often too deep. The rates depend strongly on those levels, so they're rougher than the peak. It's the total over all the ions that a collision gives, but leaves out excitation followed by autoionisation. Orbitals of like energies are listed together. Atoms beyond Ne have that basis uncontracted, and SBKJC core potentials, after Huo and Kim (Chem. Phys. Lett. 319, 576). Ionisation from those cores is left out.", "on_G₀W₀'s_levels": "The same sum, on ωB97X-D3(BJ)'s orbitals in that basis, with their binding energies from PySCF's G₀W₀ (density-fitted, by analytic continuation), and with no level moved. Each estimates a band of the photoelectron spectrum, without spin–orbit coupling, though beyond about 20 eV a real band often breaks up into satellites. Levels that DFT puts deeper than 40 eV only keep DFT's energies, and are marked so. A level's make-up is Löwdin's, in the free atoms' orbitals.", "dipole_and_polarisability": "ωB97M-V without its VV10 term, in PySCF, with all electrons in x2c-TZVPPall and diffuse functions. The polarisability is the electronic part alone, from the dipole in small static fields."}, "checks_against_measurements": ["On 1 measured peak cross section of a transition metal's compound, BEB on Hartree–Fock's levels is off by 0.30 Å² (2.0%), but that is too few to judge. BEB on G₀W₀'s levels is off by 9.7%.", "The rates, and the cross sections away from the peak, aren't checked.", "On 23 measured first photoelectron bands of transition metals' compounds (mostly closed shells), G₀W₀ is off by a mean of 0.25 eV (2.6%) and at most 0.7 eV, which passes the limit of 5% that was set beforehand. Their deeper levels aren't checked.", "On 16 measured polarisabilities (of hydrides, halides, three metallocenes and OsO4), ωB97M-V is off by a mean of 0.31 Å³ (3.6%), which passes the limit of 6% that was set beforehand, as do its trends. It had no case like this one, so this counts as unchecked."], "vertical_ionisation_energy_eV": {"ωB97M-V": 10.37, "PBE0-D3(BJ)": 10.17, "r²SCAN-D4": 10.06, "B2GP-PLYP-D3(BJ)": 10.61, "CCSD(T)": 10.39}, "Hartree–Fock_orbitals_[binding_eV,kinetic_eV,electrons]": [[11.9, 60.9, 2, "moved to the ionisation energy"], [12.5, 52.6, 2], [12.9, 60.8, 2], [13.1, 53.4, 2], [14.1, 61.1, 2], [14.9, 54.8, 4], [15.6, 55.8, 2], [19.5, 53.0, 2], [32.4, 80.9, 4], [36.2, 74.3, 2], [51.8, 46.1, 6], [90.2, 35.8, 2], [559.2, 794.6, 6]], "BEB_cross_section_Å²": {"12 eV": 0.131, "15 eV": 0.758, "20 eV": 2.55, "30 eV": 5.18, "50 eV": 7.6, "70 eV": 8.45, "100 eV": 8.65, "200 eV": 7.42, "500 eV": 4.64, "1000 eV": 2.89}, "its_peak": {"eV": 92, "Å²": 8.66}, "BEB_rate_coefficient_for_Maxwellian_electrons_m³_per_s": {"kT = 2 eV": {"value": 1.2e-16, "with_the_methods'_highest_and_lowest_ionisation_energies": [1.1e-16, 1.3e-16]}, "kT = 3 eV": {"value": 1.2e-15, "with_the_methods'_highest_and_lowest_ionisation_energies": [1.1e-15, 1.2e-15]}, "kT = 5 eV": {"value": 8.8e-15, "with_the_methods'_highest_and_lowest_ionisation_energies": [8.6e-15, 9.1e-15]}, "kT = 10 eV": {"value": 5.1e-14, "with_the_methods'_highest_and_lowest_ionisation_energies": [5.1e-14, 5.2e-14]}}, "on_G₀W₀'s_levels": {"G₀W₀_levels_[binding_eV,kinetic_eV,electrons,make-up]": [[10.4, 63.9, 2, "98% O 2p"], [11.3, 62.5, 2, "92% O 2p"], [11.6, 58.2, 2, "85% O 2p"], [11.9, 57.7, 2, "81% O 2p"], [12.5, 57.5, 2, "69% O 2p, 25% Ta 5d"], [12.9, 54.9, 2, "75% O 2p"], [13.2, 54.0, 2, "78% O 2p, 20% Ta 5d"], [13.7, 55.0, 2, "76% O 2p, 20% Ta 5d"], [17.7, 54.5, 2, "70% O 2p"], [27.1, 82.4, 4, "82% O 2s"], [31.2, 74.9, 2, "74% O 2s"], [46.4, 46.0, 6, "95% Ta 5p", "DFT's"], [80.4, 36.3, 2, "97% Ta 5s", "DFT's"], [522.6, 793.9, 6, "100% O 1s", "DFT's"]], "BEB_cross_section_Å²": {"12 eV": 0.202, "15 eV": 1.41, "20 eV": 3.57, "30 eV": 6.49, "50 eV": 9.14, "70 eV": 10.0, "100 eV": 10.1, "200 eV": 8.55, "500 eV": 5.29, "1000 eV": 3.27}, "its_peak": {"eV": 88, "Å²": 10.2}, "BEB_rate_coefficient_for_Maxwellian_electrons_m³_per_s": {"kT = 2 eV": 1.9e-16, "kT = 3 eV": 1.8e-15, "kT = 5 eV": 1.2e-14, "kT = 10 eV": 6.6e-14}, "agreement": "Its first level, at 10.40 eV, is within 1% of ωB97M-V's vertical ionisation energy. Its peak is 17% above that on Hartree–Fock's levels, and its rate at kT = 3 eV is 53% above theirs."}, "in_ωB97M-V": {"dipole_moment_D": 5.54, "mean_polarisability_Å³": 6.85}, "atoms_in_ωB97X-D3(BJ)_Å": "Ta 0.000 0.000 0.000; O 0.935 0.188 -1.449; O 0.777 0.868 1.284; O -0.251 -1.857 0.430; H -0.021 -2.369 1.207", "run_times": ["ωB97X-D3(BJ) relaxations of a neutral species, with its vibrations, and its single points in four functionals and with spin–orbit coupling, and its ions at that structure, its Hartree–Fock orbitals and its dipole in small fields, in PySCF (5 atoms): 701 s on 4 vCPUs (AMD EPYC).", "ωB97X-D3(BJ) single points of a neutral and its cation, with the neutral's Hartree–Fock orbitals and G0W0 levels, in PySCF (5 atoms): 13 s on 4 vCPUs (AMD EPYC)."]}